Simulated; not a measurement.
{"material": "amorphous Si₀.₉Nb₀.₁O₂.₀₅ on GaN", "family": "amorphous insulators on GaN and silicon carbide", "design": {"channel": "GaN", "host": "Si", "guest": "Nb", "share": 0.1, "nitrogen": 0}, "what": "one periodic stack of amorphous Si₀.₉Nb₀.₁O₂.₀₅ and GaN(0001), with two interfaces", "formula": "Ga120Nb4H18N120O89Si35", "method": "Quenched from the melt with the learned potential PET-MAD, and partly relaxed in r²SCAN with the channel's inner planes held. The barriers use this stack's line-up, HSE06 edges for the channel, and dielectric-dependent PBE0 edges for the vibrating glass. The channel is two mirrored halves, whose backs are capped with hydrogen and face each other across a gap.", "check_against_measurements": {"summary": "Barriers for holes were compared with 18 photoemission values from three groups, mostly of simple oxides on GaN. A change of insulator within one group's values was 0.63 eV off, against 1.03 eV for predicting no change, but among the metal oxides alone it was hardly better than predicting no change. Barriers for electrons failed the same check (1.6 eV off, no better than no change), and oxynitrides, the interface's own dipole and the other properties are unchecked.", "properties": {"barrier for holes": {"bar": "missed, with an error in a change of 0.63 eV, where 0.5 was allowed and predicting no change gives 1.03", "least_change_taken_as_resolved": "0.65 eV"}}, "failed": {"barrier for electrons": "an error in a change of 1.63 eV, against a bar of 0.50 and 1.60 for predicting no change"}}, "known_limit": "Against 12 measured cases on GaN and SiC, ten of this method's conduction edges were within about 0.8 eV, as often high as low. MgO's was about 3 eV too low, and that of an oxide of Al and Ti 1.5 eV too high. So a change in the barrier for electrons between insulators was no better than predicting none.", "caveats": ["By our own rule, a cell is partly crystallised if its cations' strongest Bragg peak is over half a perfect crystal's. Glassy ones have 0.15 to 0.4 of it, and some lie between.", "The hybrid's gaps of these glasses can miss those of real films by about 2 eV either way. Silica's is 9.9 eV against a measured 8.9 (Afanas'ev and Stesmans, 2000), and MgO's barriers on GaN are 2.3 eV for holes and 0.1 for electrons, against a measured 1.2 and 2.8 (Supardan and colleagues, 2019)."], "against_photoemission": "This very pair wasn't compared. In the check's SiO₂ on GaN, the barrier for holes is within 0.1 eV of the median of 2 series of measurements (whose values span 1.2 eV). This design may miss by another amount.", "quench_ps": 13.8, "partly_crystallised": false, "strongest_bragg_peak_of_the_cations": 0.215, "barriers_ev": {"electrons": 3.428, "holes": 2.028}, "r2scan_gap_at_one_k_point_ev": 1.676, "largest_force_left_ev_angstrom": 0.088, "structure_from_learned_potential": {"lattice_angstrom": [[9.567, 5.524, 0.0], [-9.567, 5.524, 0.0], [0.0, 0.0, 47.545]], "sites_fractional": [["Ga", 0.9989, 0.4977, 0.5844], ["Ga", 0.1703, 0.8353, 0.5934], ["Ga", 0.0027, 0.9908, 0.5896], ["Ga", 0.161, 0.3204, 0.5907], ["Ga", 0.3318, 0.6586, 0.5916], ["Ga", 0.3332, 0.1672, 0.5878], ["Ga", 0.4988, 0.4938, 0.5837], ["Ga", 0.6563, 0.8235, 0.5916], ["Ga", 0.4967, 0.9973, 0.5887], ["Ga", 0.6654, 0.3279, 0.5896], ["Ga", 0.8326, 0.6619, 0.5889], ["Ga", 0.8269, 0.1576, 0.5904], ["N", 0.1675, 0.6641, 0.5779], ["N", 0.3301, 0.9992, 0.5761], ["N", 0.1618, 0.1622, 0.5748], ["N", 0.3271, 0.4879, 0.5767], ["N", 0.4932, 0.8271, 0.5763], ["N", 0.502, 0.3303, 0.5746], ["N", 0.6648, 0.6627, 0.5759], ["N", 0.8301, 0.9893, 0.5784], ["N", 0.6666, 0.1634, 0.576], ["N", 0.8327, 0.4946, 0.5752], ["N", 0.0016, 0.8245, 0.5765], ["N", 0.9992, 0.3289, 0.5779], ["Ga", 0.1684, 0.6687, 0.5358], ["Ga", 0.3324, 0.9993, 0.5355], ["Ga", 0.166, 0.1663, 0.5348], ["Ga", 0.3312, 0.4985, 0.5351], ["Ga", 0.4994, 0.8326, 0.5357], ["Ga", 0.5003, 0.3318, 0.5341], ["Ga", 0.6677, 0.6679, 0.5348], ["Ga", 0.833, 0.9979, 0.5364], ["Ga", 0.6666, 0.1663, 0.5353], ["Ga", 0.8323, 0.4994, 0.5345], ["Ga", 0.0014, 0.8326, 0.5358], ["Ga", 1.0, 0.3315, 0.5353], ["N", 0.0, 0.5, 0.522], ["N", 0.1667, 0.8333, 0.522], ["N", 0.0, 0.0, 0.522], ["N", 0.1667, 0.3333, 0.522], ["N", 0.3333, 0.6667, 0.522], ["N", 0.3333, 0.1667, 0.522], ["N", 0.5, 0.5, 0.522], ["N", 0.6667, 0.8333, 0.522], ["N", 0.5, 0.0, 0.522], ["N", 0.6667, 0.3333, 0.522], ["N", 0.8333, 0.6667, 0.522], ["N", 0.8333, 0.1667, 0.522], ["Ga", 0.0, 0.5, 0.4809], ["Ga", 0.1667, 0.8333, 0.4809], ["Ga", 0.0, 0.0, 0.4809], ["Ga", 0.1667, 0.3333, 0.4809], ["Ga", 0.3333, 0.6667, 0.4809], ["Ga", 0.3333, 0.1667, 0.4809], ["Ga", 0.5, 0.5, 0.4809], ["Ga", 0.6667, 0.8333, 0.4809], ["Ga", 0.5, 0.0, 0.4809], ["Ga", 0.6667, 0.3333, 0.4809], ["Ga", 0.8333, 0.6667, 0.4809], ["Ga", 0.8333, 0.1667, 0.4809], ["N", 0.1667, 0.6667, 0.4674], ["N", 0.3333, 1.0, 0.4674], ["N", 0.1667, 0.1667, 0.4674], ["N", 0.3333, 0.5, 0.4674], ["N", 0.5, 0.8333, 0.4674], ["N", 0.5, 0.3333, 0.4674], ["N", 0.6667, 0.6667, 0.4674], ["N", 0.8333, 1.0, 0.4674], ["N", 0.6667, 0.1667, 0.4674], ["N", 0.8333, 0.5, 0.4674], ["N", 0.0, 0.8333, 0.4674], ["N", 1.0, 0.3333, 0.4674], ["Ga", 0.1667, 0.6667, 0.4263], ["Ga", 0.3333, 1.0, 0.4263], ["Ga", 0.1667, 0.1667, 0.4263], ["Ga", 0.3333, 0.5, 0.4263], ["Ga", 0.5, 0.8333, 0.4263], ["Ga", 0.5, 0.3333, 0.4263], ["Ga", 0.6667, 0.6667, 0.4263], ["Ga", 0.8333, 1.0, 0.4263], ["Ga", 0.6667, 0.1667, 0.4263], ["Ga", 0.8333, 0.5, 0.4263], ["Ga", 0.0, 0.8333, 0.4263], ["Ga", 1.0, 0.3333, 0.4263], ["N", 0.0, 0.5, 0.4128], ["N", 0.1667, 0.8333, 0.4128], ["N", 0.0, 0.0, 0.4128], ["N", 0.1667, 0.3333, 0.4128], ["N", 0.3333, 0.6667, 0.4128], ["N", 0.3333, 0.1667, 0.4128], ["N", 0.5, 0.5, 0.4128], ["N", 0.6667, 0.8333, 0.4128], ["N", 0.5, 0.0, 0.4128], ["N", 0.6667, 0.3333, 0.4128], ["N", 0.8333, 0.6667, 0.4128], ["N", 0.8333, 0.1667, 0.4128], ["Ga", 0.0, 0.5, 0.3716], ["Ga", 0.1667, 0.8333, 0.3716], ["Ga", 0.0, 0.0, 0.3716], ["Ga", 0.1667, 0.3333, 0.3716], ["Ga", 0.3333, 0.6667, 0.3716], ["Ga", 0.3333, 0.1667, 0.3716], ["Ga", 0.5, 0.5, 0.3716], ["Ga", 0.6667, 0.8333, 0.3716], ["Ga", 0.5, 0.0, 0.3716], ["Ga", 0.6667, 0.3333, 0.3716], ["Ga", 0.8333, 0.6667, 0.3716], ["Ga", 0.8333, 0.1667, 0.3716], ["N", 0.1667, 0.6667, 0.3582], ["N", 0.3333, 1.0, 0.3582], ["N", 0.1667, 0.1667, 0.3582], ["N", 0.3333, 0.5, 0.3582], ["N", 0.5, 0.8333, 0.3582], ["N", 0.5, 0.3333, 0.3582], ["N", 0.6667, 0.6667, 0.3582], ["N", 0.8333, 1.0, 0.3582], ["N", 0.6667, 0.1667, 0.3582], ["N", 0.8333, 0.5, 0.3582], ["N", 0.0, 0.8333, 0.3582], ["N", 1.0, 0.3333, 0.3582], ["H", 0.3333, 1.0, 0.3367], ["H", 0.1667, 0.1667, 0.3367], ["H", 0.3333, 0.5, 0.3367], ["H", 0.5, 0.8333, 0.3367], ["H", 0.6667, 0.6667, 0.3367], ["H", 0.6667, 0.1667, 0.3367], ["H", 0.8333, 0.5, 0.3367], ["H", 0.0, 0.8333, 0.3367], ["H", 1.0, 0.3333, 0.3367], ["Ga", 0.0112, 0.5218, 0.0002], ["Ga", 0.1555, 0.8273, 0.9961], ["Ga", 0.0188, 0.0035, 0.9993], ["Ga", 0.1766, 0.3554, 0.9966], ["Ga", 0.3397, 0.6757, 0.0033], ["Ga", 0.3406, 0.1792, 0.9999], ["Ga", 0.5061, 0.5083, 0.0009], ["Ga", 0.6738, 0.8386, 0.0012], ["Ga", 0.5012, 0.0039, 0.0063], ["Ga", 0.6717, 0.3382, 0.0002], ["Ga", 0.8308, 0.6636, 0.9986], ["Ga", 0.8345, 0.168, 0.9987], ["N", 0.1749, 0.6766, 0.0159], ["N", 0.3295, 0.9997, 0.011], ["N", 0.172, 0.1824, 0.0122], ["N", 0.3402, 0.5078, 0.0146], ["N", 0.511, 0.843, 0.0149], ["N", 0.5073, 0.3416, 0.014], ["N", 0.6723, 0.674, 0.0143], ["N", 0.8461, 0.0049, 0.0118], ["N", 0.6692, 0.1698, 0.014], ["N", 0.8385, 0.5035, 0.014], ["N", 0.9963, 0.8286, 0.0134], ["N", 0.0007, 0.3418, 0.0102], ["Ga", 0.1669, 0.6679, 0.0555], ["Ga", 0.3299, 0.9987, 0.0542], ["Ga", 0.1669, 0.1696, 0.0537], ["Ga", 0.3337, 0.4996, 0.0549], ["Ga", 0.5015, 0.8333, 0.056], ["Ga", 0.5012, 0.3347, 0.0546], ["Ga", 0.6681, 0.6673, 0.0548], ["Ga", 0.836, 0.0006, 0.0538], ["Ga", 0.6687, 0.1688, 0.0553], ["Ga", 0.8345, 0.5012, 0.0545], ["Ga", 0.9991, 0.8318, 0.0541], ["Ga", 0.001, 0.3351, 0.0531], ["N", 0.0, 0.5, 0.0681], ["N", 0.1667, 0.8333, 0.0681], ["N", 0.0, 0.0, 0.0681], ["N", 0.1667, 0.3333, 0.0681], ["N", 0.3333, 0.6667, 0.0681], ["N", 0.3333, 0.1667, 0.0681], ["N", 0.5, 0.5, 0.0681], ["N", 0.6667, 0.8333, 0.0681], ["N", 0.5, 0.0, 0.0681], ["N", 0.6667, 0.3333, 0.0681], ["N", 0.8333, 0.6667, 0.0681], ["N", 0.8333, 0.1667, 0.0681], ["Ga", 0.0, 0.5, 0.1092], ["Ga", 0.1667, 0.8333, 0.1092], ["Ga", 0.0, 0.0, 0.1092], ["Ga", 0.1667, 0.3333, 0.1092], ["Ga", 0.3333, 0.6667, 0.1092], ["Ga", 0.3333, 0.1667, 0.1092], ["Ga", 0.5, 0.5, 0.1092], ["Ga", 0.6667, 0.8333, 0.1092], ["Ga", 0.5, 0.0, 0.1092], ["Ga", 0.6667, 0.3333, 0.1092], ["Ga", 0.8333, 0.6667, 0.1092], ["Ga", 0.8333, 0.1667, 0.1092], ["N", 0.1667, 0.6667, 0.1227], ["N", 0.3333, 1.0, 0.1227], ["N", 0.1667, 0.1667, 0.1227], ["N", 0.3333, 0.5, 0.1227], ["N", 0.5, 0.8333, 0.1227], ["N", 0.5, 0.3333, 0.1227], ["N", 0.6667, 0.6667, 0.1227], ["N", 0.8333, 1.0, 0.1227], ["N", 0.6667, 0.1667, 0.1227], ["N", 0.8333, 0.5, 0.1227], ["N", 0.0, 0.8333, 0.1227], ["N", 1.0, 0.3333, 0.1227], ["Ga", 0.1667, 0.6667, 0.1639], ["Ga", 0.3333, 1.0, 0.1639], ["Ga", 0.1667, 0.1667, 0.1639], ["Ga", 0.3333, 0.5, 0.1639], ["Ga", 0.5, 0.8333, 0.1639], ["Ga", 0.5, 0.3333, 0.1639], ["Ga", 0.6667, 0.6667, 0.1639], ["Ga", 0.8333, 1.0, 0.1639], ["Ga", 0.6667, 0.1667, 0.1639], ["Ga", 0.8333, 0.5, 0.1639], ["Ga", 0.0, 0.8333, 0.1639], ["Ga", 1.0, 0.3333, 0.1639], ["N", 0.0, 0.5, 0.1773], ["N", 0.1667, 0.8333, 0.1773], ["N", 0.0, 0.0, 0.1773], ["N", 0.1667, 0.3333, 0.1773], ["N", 0.3333, 0.6667, 0.1773], ["N", 0.3333, 0.1667, 0.1773], ["N", 0.5, 0.5, 0.1773], ["N", 0.6667, 0.8333, 0.1773], ["N", 0.5, 0.0, 0.1773], ["N", 0.6667, 0.3333, 0.1773], ["N", 0.8333, 0.6667, 0.1773], ["N", 0.8333, 0.1667, 0.1773], ["Ga", 0.0, 0.5, 0.2185], ["Ga", 0.1667, 0.8333, 0.2185], ["Ga", 0.0, 0.0, 0.2185], ["Ga", 0.1667, 0.3333, 0.2185], ["Ga", 0.3333, 0.6667, 0.2185], ["Ga", 0.3333, 0.1667, 0.2185], ["Ga", 0.5, 0.5, 0.2185], ["Ga", 0.6667, 0.8333, 0.2185], ["Ga", 0.5, 0.0, 0.2185], ["Ga", 0.6667, 0.3333, 0.2185], ["Ga", 0.8333, 0.6667, 0.2185], ["Ga", 0.8333, 0.1667, 0.2185], ["N", 0.1667, 0.6667, 0.232], ["N", 0.3333, 1.0, 0.232], ["N", 0.1667, 0.1667, 0.232], ["N", 0.3333, 0.5, 0.232], ["N", 0.5, 0.8333, 0.232], ["N", 0.5, 0.3333, 0.232], ["N", 0.6667, 0.6667, 0.232], ["N", 0.8333, 1.0, 0.232], ["N", 0.6667, 0.1667, 0.232], ["N", 0.8333, 0.5, 0.232], ["N", 0.0, 0.8333, 0.232], ["N", 1.0, 0.3333, 0.232], ["H", 0.3333, 1.0, 0.2534], ["H", 0.1667, 0.1667, 0.2534], ["H", 0.3333, 0.5, 0.2534], ["H", 0.5, 0.8333, 0.2534], ["H", 0.6667, 0.6667, 0.2534], ["H", 0.6667, 0.1667, 0.2534], ["H", 0.8333, 0.5, 0.2534], ["H", 0.0, 0.8333, 0.2534], ["H", 1.0, 0.3333, 0.2534], ["Si", 0.393, 0.4489, 0.8059], ["O", 0.9803, 0.5088, 0.8], ["O", 0.9105, 0.4929, 0.6502], ["Si", 0.7526, 0.4787, 0.9437], ["O", 0.378, 0.5539, 0.7445], ["O", 0.6296, 0.5897, 0.7176], ["O", 0.489, 0.4496, 0.7797], ["O", 0.3323, 0.2241, 0.6238], ["O", 0.8227, 0.6208, 0.7767], ["Si", 0.8761, 0.1692, 0.7578], ["O", 0.7903, 0.6188, 0.9615], ["O", 0.7093, 0.0383, 0.7065], ["Si", 0.1108, 0.5684, 0.7291], ["Si", 0.913, 0.3409, 0.8073], ["Si", 0.7038, 0.9284, 0.7304], ["Si", 0.6767, 0.7196, 0.8838], ["O", 0.0042, 0.1966, 0.8851], ["O", 0.6632, 0.3621, 0.6262], ["O", 0.832, 0.7924, 0.8704], ["Nb", 0.6471, 0.5558, 0.7568], ["Si", 0.2407, 0.4199, 0.758], ["O", 0.141, 0.1733, 0.9311], ["Si", 0.8676, 0.8985, 0.6855], ["O", 0.5267, 0.0963, 0.6762], ["O", 0.5823, 0.5554, 0.8748], ["O", 0.4711, 0.9499, 0.8751], ["O", 0.2606, 0.9355, 0.685], ["O", 0.4219, 0.1241, 0.8459], ["O", 0.1017, 0.2363, 0.6318], ["O", 0.6888, 0.3399, 0.9627], ["O", 0.0555, 0.5391, 0.6973], ["O", 0.8994, 0.0359, 0.8412], ["O", 0.8221, 0.6447, 0.6263], ["Si", 0.2246, 0.1009, 0.9452], ["O", 0.0071, 0.5982, 0.7475], ["O", 0.2318, 0.837, 0.6294], ["O", 0.2524, 0.4372, 0.7921], ["O", 0.4173, 0.6253, 0.9252], ["O", 0.9416, 0.2996, 0.8387], ["Si", 0.6313, 0.6066, 0.6834], ["O", 0.7547, 0.0034, 0.7608], ["O", 0.6125, 0.8171, 0.8742], ["O", 0.9083, 0.0411, 0.6678], ["O", 0.1683, 0.6032, 0.9246], ["O", 0.9868, 0.1526, 0.7376], ["O", 0.5212, 0.1382, 0.734], ["O", 0.3267, 0.5991, 0.6276], ["Si", 0.4521, 0.881, 0.7993], ["O", 0.4848, 0.5804, 0.669], ["Si", 0.6113, 0.7416, 0.8059], ["Si", 0.5641, 0.675, 0.9421], ["O", 0.0023, 0.8793, 0.6854], ["Si", 0.0494, 0.6406, 0.9336], ["O", 0.3873, 0.2882, 0.8919], ["O", 0.5225, 0.5526, 0.9639], ["O", 0.3524, 0.8732, 0.8252], ["O", 0.6805, 0.7148, 0.9178], ["O", 0.5986, 0.7701, 0.6273], ["Si", 0.1616, 0.9979, 0.6923], ["O", 0.4323, 0.7923, 0.6659], ["O", 0.6544, 0.8343, 0.9597], ["O", 0.0592, 0.7641, 0.9139], ["Si", 0.2782, 0.587, 0.9447], ["Si", 0.9476, 0.1817, 0.6504], ["O", 0.8313, 0.1596, 0.6282], ["O", 0.5023, 0.2477, 0.7963], ["Si", 0.0978, 0.9319, 0.7972], ["O", 0.5415, 0.8119, 0.73], ["O", 0.7862, 0.3452, 0.6937], ["Si", 0.7675, 0.5009, 0.6434], ["Si", 0.9721, 0.625, 0.7791], ["Nb", 0.6456, 0.167, 0.706], ["Si", 0.0217, 0.0953, 0.9075], ["O", 0.237, 0.2739, 0.752], ["O", 0.0647, 0.6735, 0.9682], ["O", 0.2679, 0.7006, 0.7274], ["O", 0.7779, 0.111, 0.9627], ["O", 0.1152, 0.4361, 0.7438], ["O", 0.2016, 0.1339, 0.6722], ["O", 0.197, 0.4394, 0.9616], ["Si", 0.1832, 0.1422, 0.639], ["O", 0.1621, 0.0479, 0.7241], ["O", 0.3588, 0.2114, 0.9624], ["O", 0.484, 0.6003, 0.8203], ["O", 0.3763, 0.7522, 0.7769], ["O", 0.8742, 0.004, 0.9245], ["O", 0.0487, 0.0066, 0.7735], ["Si", 0.899, 0.1624, 0.8583], ["O", 0.6341, 0.7147, 0.7732], ["O", 0.9851, 0.3113, 0.6707], ["O", 0.6472, 0.4491, 0.9172], ["O", 0.3516, 0.3138, 0.8257], ["Si", 0.8788, 0.8802, 0.841], ["O", 0.7544, 0.7787, 0.8206], ["Si", 0.4643, 0.6848, 0.6475], ["O", 0.6822, 0.5037, 0.6709], ["Si", 0.7399, 0.9893, 0.9409], ["O", 0.8978, 0.5037, 0.9293], ["O", 0.5014, 0.0165, 0.6262], ["O", 0.6248, 0.9706, 0.918], ["Si", 0.5279, 0.4202, 0.8951], ["O", 0.0172, 0.8952, 0.827], ["O", 0.7411, 0.0997, 0.8701], ["Si", 0.3652, 0.9609, 0.8538], ["Si", 0.107, 0.116, 0.7472], ["O", 0.263, 0.0158, 0.9224], ["O", 0.5814, 0.8681, 0.8118], ["O", 0.6509, 0.3891, 0.7519], ["Si", 0.9352, 0.4226, 0.678], ["O", 0.7484, 0.2755, 0.8014], ["O", 0.2181, 0.8969, 0.8702], ["O", 0.0598, 0.9896, 0.8911], ["O", 0.7864, 0.2384, 0.7459], ["Nb", 0.3801, 0.9242, 0.656], ["Si", 0.1511, 0.9151, 0.8989], ["Si", 0.614, 0.9591, 0.8839], ["O", 0.2544, 0.0524, 0.8036], ["Nb", 0.6144, 0.2181, 0.7716], ["O", 0.8174, 0.8911, 0.7181], ["Si", 0.3969, 0.7099, 0.7453], ["Si", 0.3793, 0.1849, 0.8192], ["O", 0.0774, 0.9938, 0.6244], ["O", 0.3488, 0.7175, 0.9665], ["O", 0.0869, 0.7868, 0.7867], ["O", 0.1126, 0.9799, 0.9678], ["O", 0.9575, 0.2523, 0.786], ["O", 0.7384, 0.763, 0.6723], ["O", 0.5128, 0.024, 0.7821]]}, "structure_after_r2scan": {"lattice_angstrom": [[9.567, 5.524, 0.0], [-9.567, 5.524, 0.0], [0.0, 0.0, 47.545]], "sites_fractional": [["Ga", 0.9981, 0.498, 0.5849], ["Ga", 0.1697, 0.8355, 0.5939], ["Ga", 0.0009, 0.9908, 0.5899], ["Ga", 0.1601, 0.3212, 0.5911], ["Ga", 0.3307, 0.6591, 0.5919], ["Ga", 0.3312, 0.1678, 0.5886], ["Ga", 0.4982, 0.4939, 0.5847], ["Ga", 0.6543, 0.8229, 0.5922], ["Ga", 0.4952, 0.998, 0.5896], ["Ga", 0.6643, 0.3282, 0.59], ["Ga", 0.8317, 0.6623, 0.5896], ["Ga", 0.8255, 0.1572, 0.5906], ["N", 0.1667, 0.6645, 0.5779], ["N", 0.3291, 0.0003, 0.5765], ["N", 0.16, 0.1624, 0.575], ["N", 0.3269, 0.4889, 0.5769], ["N", 0.4923, 0.8282, 0.5767], ["N", 0.5001, 0.3299, 0.575], ["N", 0.664, 0.6629, 0.5762], ["N", 0.8284, 0.989, 0.5785], ["N", 0.6653, 0.1636, 0.5762], ["N", 0.8319, 0.4951, 0.5755], ["N", 0.0008, 0.8249, 0.5768], ["N", 0.9978, 0.3287, 0.578], ["Ga", 0.1683, 0.6688, 0.536], ["Ga", 0.3324, 0.9996, 0.5359], ["Ga", 0.1658, 0.1663, 0.535], ["Ga", 0.3313, 0.4986, 0.5354], ["Ga", 0.4993, 0.8331, 0.536], ["Ga", 0.5, 0.3319, 0.5345], ["Ga", 0.6675, 0.6679, 0.5352], ["Ga", 0.8326, 0.9976, 0.5366], ["Ga", 0.6662, 0.1662, 0.5356], ["Ga", 0.8322, 0.4996, 0.5348], ["Ga", 0.0013, 0.8325, 0.5361], ["Ga", 0.9999, 0.3316, 0.5355], ["N", 0.0, 0.5, 0.522], ["N", 0.1667, 0.8333, 0.522], ["N", 0.0, 0.0, 0.522], ["N", 0.1667, 0.3333, 0.522], ["N", 0.3333, 0.6667, 0.522], ["N", 0.3333, 0.1667, 0.522], ["N", 0.5, 0.5, 0.522], ["N", 0.6667, 0.8333, 0.522], ["N", 0.5, 0.0, 0.522], ["N", 0.6667, 0.3333, 0.522], ["N", 0.8333, 0.6667, 0.522], ["N", 0.8333, 0.1667, 0.522], ["Ga", 0.0, 0.5, 0.4809], ["Ga", 0.1667, 0.8333, 0.4809], ["Ga", 0.0, 0.0, 0.4809], ["Ga", 0.1667, 0.3333, 0.4809], ["Ga", 0.3333, 0.6667, 0.4809], ["Ga", 0.3333, 0.1667, 0.4809], ["Ga", 0.5, 0.5, 0.4809], ["Ga", 0.6667, 0.8333, 0.4809], ["Ga", 0.5, 0.0, 0.4809], ["Ga", 0.6667, 0.3333, 0.4809], ["Ga", 0.8333, 0.6667, 0.4809], ["Ga", 0.8333, 0.1667, 0.4809], ["N", 0.1667, 0.6667, 0.4674], ["N", 0.3333, 1.0, 0.4674], ["N", 0.1667, 0.1667, 0.4674], ["N", 0.3333, 0.5, 0.4674], ["N", 0.5, 0.8333, 0.4674], ["N", 0.5, 0.3333, 0.4674], ["N", 0.6667, 0.6667, 0.4674], ["N", 0.8333, 1.0, 0.4674], ["N", 0.6667, 0.1667, 0.4674], ["N", 0.8333, 0.5, 0.4674], ["N", 0.0, 0.8333, 0.4674], ["N", 1.0, 0.3333, 0.4674], ["Ga", 0.1667, 0.6667, 0.4263], ["Ga", 0.3333, 1.0, 0.4263], ["Ga", 0.1667, 0.1667, 0.4263], ["Ga", 0.3333, 0.5, 0.4263], ["Ga", 0.5, 0.8333, 0.4263], ["Ga", 0.5, 0.3333, 0.4263], ["Ga", 0.6667, 0.6667, 0.4263], ["Ga", 0.8333, 1.0, 0.4263], ["Ga", 0.6667, 0.1667, 0.4263], ["Ga", 0.8333, 0.5, 0.4263], ["Ga", 0.0, 0.8333, 0.4263], ["Ga", 1.0, 0.3333, 0.4263], ["N", 0.0, 0.5, 0.4128], ["N", 0.1667, 0.8333, 0.4128], ["N", 0.0, 0.0, 0.4128], ["N", 0.1667, 0.3333, 0.4128], ["N", 0.3333, 0.6667, 0.4128], ["N", 0.3333, 0.1667, 0.4128], ["N", 0.5, 0.5, 0.4128], ["N", 0.6667, 0.8333, 0.4128], ["N", 0.5, 0.0, 0.4128], ["N", 0.6667, 0.3333, 0.4128], ["N", 0.8333, 0.6667, 0.4128], ["N", 0.8333, 0.1667, 0.4128], ["Ga", 0.0, 0.5, 0.3716], ["Ga", 0.1667, 0.8333, 0.3716], ["Ga", 0.0, 0.0, 0.3716], ["Ga", 0.1667, 0.3333, 0.3716], ["Ga", 0.3333, 0.6667, 0.3716], ["Ga", 0.3333, 0.1667, 0.3716], ["Ga", 0.5, 0.5, 0.3716], ["Ga", 0.6667, 0.8333, 0.3716], ["Ga", 0.5, 0.0, 0.3716], ["Ga", 0.6667, 0.3333, 0.3716], ["Ga", 0.8333, 0.6667, 0.3716], ["Ga", 0.8333, 0.1667, 0.3716], ["N", 0.1667, 0.6667, 0.3582], ["N", 0.3333, 1.0, 0.3582], ["N", 0.1667, 0.1667, 0.3582], ["N", 0.3333, 0.5, 0.3582], ["N", 0.5, 0.8333, 0.3582], ["N", 0.5, 0.3333, 0.3582], ["N", 0.6667, 0.6667, 0.3582], ["N", 0.8333, 1.0, 0.3582], ["N", 0.6667, 0.1667, 0.3582], ["N", 0.8333, 0.5, 0.3582], ["N", 0.0, 0.8333, 0.3582], ["N", 1.0, 0.3333, 0.3582], ["H", 0.3333, 1.0, 0.3367], ["H", 0.1667, 0.1667, 0.3367], ["H", 0.3333, 0.5, 0.3367], ["H", 0.5, 0.8333, 0.3367], ["H", 0.6667, 0.6667, 0.3367], ["H", 0.6667, 0.1667, 0.3367], ["H", 0.8333, 0.5, 0.3367], ["H", 0.0, 0.8333, 0.3367], ["H", 1.0, 0.3333, 0.3367], ["Ga", 0.0099, 0.5211, 0.0001], ["Ga", 0.1542, 0.8264, 0.9966], ["Ga", 0.018, 0.0031, 0.9996], ["Ga", 0.1752, 0.3564, 0.9967], ["Ga", 0.338, 0.6759, 0.0031], ["Ga", 0.3393, 0.179, 1.0], ["Ga", 0.5049, 0.5082, 0.0009], ["Ga", 0.673, 0.8383, 0.0013], ["Ga", 0.5004, 0.0032, 0.0057], ["Ga", 0.6705, 0.3376, 0.0004], ["Ga", 0.8293, 0.6623, 0.9987], ["Ga", 0.8335, 0.1676, 0.999], ["N", 0.1735, 0.6761, 0.016], ["N", 0.3292, 0.0, 0.0113], ["N", 0.1713, 0.1829, 0.0124], ["N", 0.3393, 0.5085, 0.0146], ["N", 0.5102, 0.8425, 0.0149], ["N", 0.5062, 0.3417, 0.014], ["N", 0.6715, 0.6738, 0.0143], ["N", 0.8452, 0.0043, 0.012], ["N", 0.6682, 0.1694, 0.014], ["N", 0.8374, 0.5028, 0.0141], ["N", 0.9951, 0.8278, 0.0137], ["N", 0.9995, 0.3413, 0.0106], ["Ga", 0.1667, 0.6678, 0.0555], ["Ga", 0.33, 0.9988, 0.0541], ["Ga", 0.1669, 0.1699, 0.0536], ["Ga", 0.3335, 0.4998, 0.0548], ["Ga", 0.5013, 0.8333, 0.0558], ["Ga", 0.501, 0.3349, 0.0545], ["Ga", 0.6679, 0.6673, 0.0547], ["Ga", 0.8358, 0.0005, 0.0538], ["Ga", 0.6682, 0.1685, 0.0551], ["Ga", 0.8344, 0.5011, 0.0545], ["Ga", 0.9987, 0.8315, 0.0542], ["Ga", 0.0008, 0.3352, 0.0531], ["N", 0.0, 0.5, 0.0681], ["N", 0.1667, 0.8333, 0.0681], ["N", 0.0, 0.0, 0.0681], ["N", 0.1667, 0.3333, 0.0681], ["N", 0.3333, 0.6667, 0.0681], ["N", 0.3333, 0.1667, 0.0681], ["N", 0.5, 0.5, 0.0681], ["N", 0.6667, 0.8333, 0.0681], ["N", 0.5, 0.0, 0.0681], ["N", 0.6667, 0.3333, 0.0681], ["N", 0.8333, 0.6667, 0.0681], ["N", 0.8333, 0.1667, 0.0681], ["Ga", 0.0, 0.5, 0.1092], ["Ga", 0.1667, 0.8333, 0.1092], ["Ga", 0.0, 0.0, 0.1092], ["Ga", 0.1667, 0.3333, 0.1092], ["Ga", 0.3333, 0.6667, 0.1092], ["Ga", 0.3333, 0.1667, 0.1092], ["Ga", 0.5, 0.5, 0.1092], ["Ga", 0.6667, 0.8333, 0.1092], ["Ga", 0.5, 0.0, 0.1092], ["Ga", 0.6667, 0.3333, 0.1092], ["Ga", 0.8333, 0.6667, 0.1092], ["Ga", 0.8333, 0.1667, 0.1092], ["N", 0.1667, 0.6667, 0.1227], ["N", 0.3333, 1.0, 0.1227], ["N", 0.1667, 0.1667, 0.1227], ["N", 0.3333, 0.5, 0.1227], ["N", 0.5, 0.8333, 0.1227], ["N", 0.5, 0.3333, 0.1227], ["N", 0.6667, 0.6667, 0.1227], ["N", 0.8333, 1.0, 0.1227], ["N", 0.6667, 0.1667, 0.1227], ["N", 0.8333, 0.5, 0.1227], ["N", 0.0, 0.8333, 0.1227], ["N", 1.0, 0.3333, 0.1227], ["Ga", 0.1667, 0.6667, 0.1639], ["Ga", 0.3333, 1.0, 0.1639], ["Ga", 0.1667, 0.1667, 0.1639], ["Ga", 0.3333, 0.5, 0.1639], ["Ga", 0.5, 0.8333, 0.1639], ["Ga", 0.5, 0.3333, 0.1639], ["Ga", 0.6667, 0.6667, 0.1639], ["Ga", 0.8333, 1.0, 0.1639], ["Ga", 0.6667, 0.1667, 0.1639], ["Ga", 0.8333, 0.5, 0.1639], ["Ga", 0.0, 0.8333, 0.1639], ["Ga", 1.0, 0.3333, 0.1639], ["N", 0.0, 0.5, 0.1773], ["N", 0.1667, 0.8333, 0.1773], ["N", 0.0, 0.0, 0.1773], ["N", 0.1667, 0.3333, 0.1773], ["N", 0.3333, 0.6667, 0.1773], ["N", 0.3333, 0.1667, 0.1773], ["N", 0.5, 0.5, 0.1773], ["N", 0.6667, 0.8333, 0.1773], ["N", 0.5, 0.0, 0.1773], ["N", 0.6667, 0.3333, 0.1773], ["N", 0.8333, 0.6667, 0.1773], ["N", 0.8333, 0.1667, 0.1773], ["Ga", 0.0, 0.5, 0.2185], ["Ga", 0.1667, 0.8333, 0.2185], ["Ga", 0.0, 0.0, 0.2185], ["Ga", 0.1667, 0.3333, 0.2185], ["Ga", 0.3333, 0.6667, 0.2185], ["Ga", 0.3333, 0.1667, 0.2185], ["Ga", 0.5, 0.5, 0.2185], ["Ga", 0.6667, 0.8333, 0.2185], ["Ga", 0.5, 0.0, 0.2185], ["Ga", 0.6667, 0.3333, 0.2185], ["Ga", 0.8333, 0.6667, 0.2185], ["Ga", 0.8333, 0.1667, 0.2185], ["N", 0.1667, 0.6667, 0.232], ["N", 0.3333, 1.0, 0.232], ["N", 0.1667, 0.1667, 0.232], ["N", 0.3333, 0.5, 0.232], ["N", 0.5, 0.8333, 0.232], ["N", 0.5, 0.3333, 0.232], ["N", 0.6667, 0.6667, 0.232], ["N", 0.8333, 1.0, 0.232], ["N", 0.6667, 0.1667, 0.232], ["N", 0.8333, 0.5, 0.232], ["N", 0.0, 0.8333, 0.232], ["N", 1.0, 0.3333, 0.232], ["H", 0.3333, 1.0, 0.2534], ["H", 0.1667, 0.1667, 0.2534], ["H", 0.3333, 0.5, 0.2534], ["H", 0.5, 0.8333, 0.2534], ["H", 0.6667, 0.6667, 0.2534], ["H", 0.6667, 0.1667, 0.2534], ["H", 0.8333, 0.5, 0.2534], ["H", 0.0, 0.8333, 0.2534], ["H", 1.0, 0.3333, 0.2534], ["Si", 0.3861, 0.4486, 0.8077], ["O", 0.9711, 0.5071, 0.8011], ["O", 0.9007, 0.4915, 0.6522], ["Si", 0.7453, 0.4755, 0.9437], ["O", 0.3677, 0.5499, 0.7461], ["O", 0.6186, 0.5859, 0.7185], ["O", 0.4796, 0.4458, 0.7814], ["O", 0.324, 0.226, 0.6242], ["O", 0.8101, 0.615, 0.7781], ["Si", 0.8658, 0.1657, 0.7594], ["O", 0.7832, 0.6148, 0.9618], ["O", 0.6967, 0.035, 0.7083], ["Si", 0.1014, 0.5669, 0.7309], ["Si", 0.9051, 0.3398, 0.8086], ["Si", 0.6939, 0.9255, 0.7319], ["Si", 0.6702, 0.7208, 0.8842], ["O", 0.0004, 0.2004, 0.8864], ["O", 0.6581, 0.3636, 0.6263], ["O", 0.8252, 0.7923, 0.8709], ["Nb", 0.636, 0.5514, 0.758], ["Si", 0.2303, 0.4191, 0.7604], ["O", 0.1318, 0.1692, 0.9326], ["Si", 0.8585, 0.8972, 0.6869], ["O", 0.5182, 0.0958, 0.6777], ["O", 0.5744, 0.5563, 0.8755], ["O", 0.4643, 0.9519, 0.8759], ["O", 0.2522, 0.9353, 0.6855], ["O", 0.4008, 0.1173, 0.8478], ["O", 0.0932, 0.2357, 0.6331], ["O", 0.6818, 0.3373, 0.9628], ["O", 0.0459, 0.5332, 0.6991], ["O", 0.8897, 0.0374, 0.8431], ["O", 0.8176, 0.6447, 0.6269], ["Si", 0.2205, 0.0996, 0.9455], ["O", 0.9994, 0.6012, 0.7487], ["O", 0.2273, 0.8381, 0.63], ["O", 0.2462, 0.4407, 0.7944], ["O", 0.4123, 0.6292, 0.9256], ["O", 0.9345, 0.3018, 0.8403], ["Si", 0.6213, 0.6049, 0.6845], ["O", 0.7458, 0.9997, 0.7624], ["O", 0.6072, 0.82, 0.8751], ["O", 0.8985, 0.0393, 0.669], ["O", 0.1632, 0.6078, 0.9246], ["O", 0.9766, 0.1518, 0.7387], ["O", 0.5089, 0.1327, 0.7358], ["O", 0.3209, 0.6003, 0.628], ["Si", 0.4429, 0.8777, 0.8005], ["O", 0.4761, 0.5817, 0.67], ["Si", 0.6054, 0.7406, 0.807], ["Si", 0.5587, 0.6763, 0.9423], ["O", 0.9943, 0.8797, 0.6869], ["Si", 0.0408, 0.6393, 0.934], ["O", 0.3746, 0.2941, 0.8947], ["O", 0.5158, 0.5538, 0.9641], ["O", 0.3422, 0.8697, 0.8262], ["O", 0.6747, 0.7147, 0.9182], ["O", 0.5922, 0.7671, 0.6276], ["Si", 0.1539, 0.9985, 0.6933], ["O", 0.4281, 0.7952, 0.6663], ["O", 0.6511, 0.8348, 0.9601], ["O", 0.0461, 0.7644, 0.9157], ["Si", 0.2733, 0.5925, 0.9448], ["Si", 0.9381, 0.179, 0.6514], ["O", 0.8244, 0.1553, 0.6283], ["O", 0.4983, 0.2479, 0.7995], ["Si", 0.0889, 0.9324, 0.7981], ["O", 0.5324, 0.8073, 0.7316], ["O", 0.7757, 0.345, 0.6961], ["Si", 0.76, 0.501, 0.6443], ["Si", 0.9613, 0.6231, 0.7805], ["Nb", 0.6348, 0.1649, 0.7081], ["Si", 0.0162, 0.0958, 0.9081], ["O", 0.224, 0.2714, 0.7549], ["O", 0.0578, 0.6696, 0.9687], ["O", 0.2588, 0.6982, 0.7286], ["O", 0.776, 0.1109, 0.9631], ["O", 0.1048, 0.4366, 0.7466], ["O", 0.1947, 0.1335, 0.6729], ["O", 0.1918, 0.4466, 0.9624], ["Si", 0.1753, 0.1427, 0.6398], ["O", 0.156, 0.0524, 0.7249], ["O", 0.3547, 0.2109, 0.9625], ["O", 0.4819, 0.5991, 0.8221], ["O", 0.3668, 0.7493, 0.7782], ["O", 0.8664, 0.0021, 0.9242], ["O", 0.0357, 0.0018, 0.7741], ["Si", 0.8926, 0.1657, 0.86], ["O", 0.6244, 0.7105, 0.7744], ["O", 0.9697, 0.3062, 0.6717], ["O", 0.6407, 0.4482, 0.9173], ["O", 0.3408, 0.3119, 0.8273], ["Si", 0.8735, 0.8841, 0.8418], ["O", 0.7526, 0.7842, 0.8207], ["Si", 0.4579, 0.6857, 0.6481], ["O", 0.6704, 0.502, 0.6711], ["Si", 0.7343, 0.9892, 0.9411], ["O", 0.8911, 0.5003, 0.9297], ["O", 0.4974, 0.02, 0.6269], ["O", 0.6151, 0.969, 0.9191], ["Si", 0.519, 0.422, 0.896], ["O", 0.0159, 0.9053, 0.8286], ["O", 0.7359, 0.1039, 0.8725], ["Si", 0.3529, 0.9554, 0.8549], ["Si", 0.0965, 0.1147, 0.7483], ["O", 0.2573, 0.0141, 0.9225], ["O", 0.5716, 0.8643, 0.8132], ["O", 0.6382, 0.3837, 0.7531], ["Si", 0.9232, 0.4194, 0.6799], ["O", 0.7403, 0.2733, 0.8031], ["O", 0.2061, 0.8848, 0.8717], ["O", 0.0542, 0.9902, 0.8916], ["O", 0.7749, 0.234, 0.7478], ["Nb", 0.3754, 0.9271, 0.6569], ["Si", 0.1414, 0.9119, 0.8997], ["Si", 0.6069, 0.9612, 0.8849], ["O", 0.2473, 0.0539, 0.803], ["Nb", 0.6044, 0.216, 0.7736], ["O", 0.8084, 0.8897, 0.7194], ["Si", 0.3872, 0.7063, 0.7466], ["Si", 0.3673, 0.1825, 0.8205], ["O", 0.0701, 0.9945, 0.6252], ["O", 0.3434, 0.7234, 0.9667], ["O", 0.0738, 0.7839, 0.789], ["O", 0.112, 0.9788, 0.9684], ["O", 0.9481, 0.2487, 0.7876], ["O", 0.7306, 0.7613, 0.6735], ["O", 0.5054, 0.0218, 0.7837]]}, "definitions": "The barrier for holes is the channel's valence edge less the insulator's, and that for electrons is the insulator's conduction edge less the channel's. By our own rule, the glass's valence edge passes over one filled level for every 20 anions, which in oxides usually puts it 0.2 to 0.7 eV under the highest, and with nitrogen can put it further. Its conduction edge passes over up to as many empty levels that are spread over fewer than ten atoms.", "run_times": ["r²SCAN and HSE06 on the channel's crystal (4 atoms): 11 s on 16 vCPUs (Intel Xeon).", "melt, quench and vibrations of the glass with PET-MAD, 6 runs (113 atoms): 2,603 to 3,051 s each on 4 vCPUs (AMD EPYC).", "r²SCAN relaxation of the glass in the DFT code, 6 runs (113 atoms): 96 to 999 s each on 16 vCPUs (AMD EPYC, Intel Xeon).", "levels of the glass in the DFT code, once with HSE06 and twice with dielectric-dependent PBE0, 6 runs (113 atoms): 192 to 512 s each on 16 vCPUs (AMD EPYC, Intel Xeon).", "melt and quench of the insulator on the channel with PET-MAD, 10 runs (296 atoms): 634 to 1,875 s each on 16 vCPUs (AMD EPYC, Intel Xeon).", "r²SCAN relaxation of the stack in the DFT code, 10 runs (386 atoms): 375 to 1,312 s each on 16 vCPUs (AMD EPYC, Intel Xeon)."]}